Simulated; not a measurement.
{"formula": "(ClO2)GeF5", "space_group": "C222_1", "property": "orbital make-up of the electronic states", "method": {"name": "r²SCAN+rVV10, with Löwdin's projections of the states", "program": "our DFT code", "known_error": "In our tests on 61 crystals, our DFT code and VASP agreed within 0.05 eV on a centre and 1 point on a share nine times in ten, but another choice of orbitals often changes a share by 10 to 60% of itself, and typically moves a centre by 0.1 eV, or by 0.3 for an early metal's d and 0.7 for a metal's p."}, "notes": ["Our DFT code projects the states on free atoms' orbitals, made orthogonal by Löwdin's method, and our own script averages over energy, so counts and shares are approximate.", "A shell's centre is the mean energy of the middle 80% of its filled states, over all its element's atoms, and its marks are the means around their 10% and 90% points. Its count includes its share of the bonds, so a formally empty shell has one too.", "What a shell has below the lowest energy that is counted, as in the 2s bands of N, O and F, is left out, so its count can be short.", "Energies are from the valence-band top, and states are counted down to −12 eV, or −17 for Ge 4s. A shell may have gaps between its marks, so its centre is a mean and needn't be a level. Weight in a distant band can pull a mark far out, and the centre too.", "The shares of the highest filled and the lowest empty state are means over any states that are degenerate with them. Those within 0.3 eV can differ, since a flatter band nearby can outweigh that state.", "The rest of the states lies in shells that aren't named, such as most elements' outer s, or in no orbital, as between the atoms.", "The remaining notes are on the crystal's structure and ground state.", "The gap of a halide in r²SCAN+rVV10 is typically 25 to 35% too narrow, by our tests."], "structure": {"cell": {"a": 7.408, "b": 14.515, "c": 8.811}, "sites": [["Ge", "8c", 0.1153, 0.1155, 0.433], ["Cl", "4b", 0, 0.3879, 0.25], ["Cl", "4b", 0, 0.725, 0.25], ["O", "8c", 0.0693, 0.3244, 0.6249], ["O", "8c", 0.0928, 0.4369, 0.3643], ["F", "4a", 0.9755, 0, 0], ["F", "4b", 0, 0.0805, 0.25], ["F", "8c", 0.087, 0.1622, 0.0026], ["F", "8c", 0.1844, 0.2213, 0.3472], ["F", "8c", 0.1952, 0.4429, 0.8667], ["F", "8c", 0.2211, 0.1394, 0.6131]], "relaxed_in": "r²SCAN+rVV10", "starting_structure": "a calculated one from the Materials Project"}, "values": {"filled_shells": {"Ge 4s": {"electrons_per_atom": 0.5, "centre_eV": -6.5, "lower_mark_eV": -7.6, "upper_mark_eV": -4.8}, "Ge 4p": {"electrons_per_atom": 0.7, "centre_eV": -3.56, "lower_mark_eV": -5.2, "upper_mark_eV": -1.9}, "Cl 3p": {"electrons_per_atom": 2.7, "centre_eV": -6.69, "lower_mark_eV": -9.2, "upper_mark_eV": -4.2}, "O 2p": {"electrons_per_atom": 4.3, "centre_eV": -3.29, "lower_mark_eV": -6.9, "upper_mark_eV": -0.8}, "F 2p": {"electrons_per_atom": 5.6, "centre_eV": -1.47, "lower_mark_eV": -4.2, "upper_mark_eV": -0.2}}, "shares_within_0.3_eV_of_the_valence_band_top_percent": {"F 2p": 93, "O 2p": 5, "the rest": 1}, "shares_within_0.3_eV_of_the_conduction_band_bottom_percent": {"O 2p": 53, "Cl 3p": 38, "F 2p": 7, "the rest": 2}, "shares_of_the_highest_filled_state_percent": {"F 2p": 97, "O 2p": 2, "the rest": 1}, "shares_of_the_lowest_empty_state_percent": {"O 2p": 53, "Cl 3p": 39, "F 2p": 6, "Ge 4p": 1, "the rest": 2}}, "ground_state": {"method": "r²SCAN+rVV10", "program": "our DFT code", "energy_above_hull_meV_per_atom": 0, "magnetic_order": "none"}, "run_times": {"this_property": ["Our DFT code, r²SCAN+rVV10 single point with density of states (36 atoms, 48 k-points, 567-point k-mesh for the density of states): 2.0 min on 16 vCPUs (AMD EPYC)."]}}